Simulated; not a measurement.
{"formula": "SnSbO4", "space_group": "Cmmm", "property": "refractive index and optical absorption", "method": {"name": "r²SCAN by independent particles, moved to HSE06's gap, without excitons, local fields, phonons or spin–orbit coupling", "program": "dft", "known_error": "In our tests on 54 crystals with direct gaps over 1.2 eV, it missed the refractive index measured below the gap by 3% on average, while Abbe numbers were about a quarter too high, and absorption near the edge was often only half the measured."}, "notes": ["If p, d or f levels of Sb form a band edge, spin–orbit coupling mixes them, which can shrink the spread between polarisations.", "The onsets share the error of HSE06's gap. In our tests on 31 oxides and halides of Zn, Cd, Ga, In, Ge, Sn or Sb, HSE06's gap was nearly always narrower than the measured one, by 0.55 eV on average.", "Coordinates of k are in the reciprocal axes of the conventional cell."], "values": {"refractive_index_at_long_wavelengths": 2.38, "electronic_permittivity": 5.66, "refractive_index_at_589_nm": 3.51, "refractive_index_at_589_nm_by_polarisation": {"along a": 2.5, "along b": 3.69, "along c": 4.13}, "birefringence_at_long_wavelengths": 0.299, "birefringence_at_589_nm": 1.627, "abbe_number": null, "onset_of_direct_absorption_at_1_per_μm_eV": 2.1, "onset_above_band_gap_eV": 0.89, "onset_of_direct_absorption_at_10_per_μm_eV": 2.16, "direct_absorption_at_589_nm_per_μm": 2.3, "efficiency_of_an_ideal_solar_cell_0.5_μm_thick_by_direct_absorption_percent": 10.2}, "structure": {"cell": {"a": 6.772, "b": 6.862, "c": 6.591}, "sites": [["Sn", "4k", 0, 0, 0.2468], ["Sb", "2b", 0.5, 0, 0], ["Sb", "2c", 0.5, 0, 0.5], ["O", "4i", 0, 0.2002, 0], ["O", "4j", 0, 0.1817, 0.5], ["O", "8o", 0.3045, 0, 0.2235]], "relaxed_in": "r²SCAN", "starting_structure": "a calculated one from the Alexandria database"}, "ground_state": {"method": "r²SCAN", "program": "dft", "energy_above_hull_meV_per_atom": 118, "magnetic_order": "none"}, "notes_on_the_results": {"notes": ["Every transition is moved up by 0.63 eV, which makes the least direct gap 2.10 eV, as in HSE06. The band gap in HSE06 is 1.22 eV, and without phonons nothing is absorbed between the two.", "The transition across r²SCAN's least direct gap, at a point near k = (0, 0.36, 0.5), is allowed: its Kane energy 2|p|²/m is 1.60 eV, as a mean over polarisations (0.00 along a, 0.00 along b and 4.8 along c).", "Some polarisation reaches 1 per μm at 2.10 eV, and at 2.23 eV all of them do, a spread of 0.13 eV. By axis, it is first reached at 2.23 eV along a, 2.14 eV along b and 2.10 eV along c.", "Up to 9 eV, the mean ε₂, smoothed by 0.1 eV, has peaks of 7.8 at 2.4 eV, 0.97 at 4.3 eV and 4.6 at 7.8 eV.", "Light of 589 nm lies above the direct gap, so the index there is the real part of a complex one, which we haven't tested and which can change fast with the wavelength. The mean index doesn't rise from 656 nm to 486, where it is 2.85 and 2.25, so it has no Abbe number.", "Sunlight (AM1.5G) offers 39.2 mA/cm² above the band gap of 1.22 eV, of which a film 500 nm thick on a mirror, with no reflection at its front, absorbs 12.5 by direct transitions. With only the radiative loss of a perfect absorber with that gap, a film's efficiency would be 10.2%. With so indirect a gap a real film also absorbs with a phonon's help, as silicon does, and could be far more efficient.", "The remaining notes are on the crystal's structure and ground state.", "At its size, the gap in r²SCAN is typically 20 to 40% too narrow, by our tests, and can be under half the real one."]}, "run_times": {"this_property": ["HSE06 single point with band energies (12 atoms, 108 k-points, bands at 6 k-points): 16 s on 16 vCPUs (AMD EPYC).", "r²SCAN single point with independent-particle optics (12 atoms, 216 k-points, 88 bands, k·p interpolation between the k-points): 49 s on 4 vCPUs (AMD EPYC).", "r²SCAN single point with independent-particle optics (12 atoms, 216 k-points, 1 k-point for the optics, 16 empty bands): 20 s on 4 vCPUs (AMD EPYC).", "Together these used 8.9 vCPU-minutes."]}}